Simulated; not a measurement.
{"formula": "Ac2PuO6", "space_group": "Pnnm", "property": "magnetic ground state among collinear orders", "method": {"name": "r²SCAN", "program": "dft", "known_error": "On compounds of Ce, Yb and the actinides in our tests, it told rightly whether a magnet has a net moment or is an antiferromagnet in 29 of 41, and gave moments to 30 of 43 that have no magnetic order."}, "notes": ["The moments are spins alone, and a site's is that within a sphere whose radius is about 0.4 of its atom's shortest bond.", "A label such as O1 counts that element's sites, in the structure's order.", "The values with spin–orbit coupling rest on a further run, with no atom moved and the spins started along c. All the others leave it out. A small change in an actinide's spin doesn't show that the coupling matters little.", "A partly filled 5f shell has several states in r²SCAN, and a calculation can end in one that is up to 0.1 eV per atom above the lowest, with another gap and another ranking of the magnetic orders.", "The moments on plutonium are the spins alone, without the orbital moment, which opposes the spin and is usually as large or larger. The real moments on plutonium, and their order, may be quite different, or they may vanish.", "r²SCAN puts the filled 5f levels of plutonium too high and the empty ones too low, so the real gap may be much wider than r²SCAN's, as it was by 1.5 to 2 eV in our tests of three dioxides."], "caution": "Some of these results are doubtful; see the notes after them.", "values": {"magnetic_order": "ferromagnetic", "kind_of_order_is_decided_in_this_method": false, "net_moment_μB_per_formula_unit": 2.0, "magnetisation_T": 0.13, "site_moments_μB": {"Pu": 1.97, "O1": -0.11, "O2": -0.04}, "with_spin_orbit": {"sizes_of_spin_moments_μB": {"Pu": 1.79}, "net_spin_moment_μB_per_formula_unit": 1.87}, "without_it_on_the_same_k_points": {"sizes_of_spin_moments_μB": {"Pu": 1.97}, "net_spin_moment_μB_per_formula_unit": 2.0}, "list_of_orders": [{"order": "spins opposed in all of the Pu–Pu pairs at 6.07 Å, all at 6.17 Å and half at 6.47 Å", "energy_meV_per_magnetic_atom": -0.1}, {"order": "spins opposed in none of the Pu–Pu pairs at 6.07 Å, all at 6.17 Å and half at 6.47 Å", "energy_meV_per_magnetic_atom": -0.1}, {"order": "parallel spins", "energy_meV_per_magnetic_atom": 0}, {"order": "spins opposed in none of the Pu–Pu pairs at 6.07 Å, none at 6.17 Å and half at 6.47 Å", "energy_meV_per_magnetic_atom": 0.2}]}, "structure": {"cell": {"a": 6.066, "b": 6.174, "c": 9.627}, "sites": [["Ac", "4e", 0, 0, 0.2803], ["Pu", "2c", 0, 0.5, 0], ["O", "4g", 0.2801, 0.3395, 0], ["O", "8h", 0.151, 0.6907, 0.1561]], "relaxed_in": "r²SCAN", "starting_structure": "a calculated one from the Alexandria database"}, "ground_state": {"method": "r²SCAN", "program": "dft", "energy_above_hull_meV_per_atom": 57}, "notes_on_the_results": {"notes": ["By their coarse meshes of k-points, the list's energies can be several meV off.", "The lowest orders that were compared lie within 1 meV per magnetic atom of each other, so in this method the crystal would order only below about 10 K, if at all, unless other pairs of spins couple more strongly.", "The magnetic order is undecided, since the lowest states are too close to rank with confidence. One of them has opposed spins and no net moment, and the values are for another.", "This is the lowest state found from seven collinear starts. The list's distances and energies, per Pu, are from rougher runs with fewer k-points, on the structure relaxed from parallel spins. With the full k-points, and relaxed only where that promised a gain, the best other state lies within 0.1 meV per Pu of it. The gap depends on the order: in r²SCAN and on the same k-points, another state, with opposed spins and no net moment, has a gap that is 0.18 eV wider. The list leaves out further states, from +0.2 up."]}}